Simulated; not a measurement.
{"formula": "Cr3RhS6", "space_group": "R-3", "property": "band gap and magnetic moments under pressure", "method": {"name": "r²SCAN, from cells of slightly less and more volume with the shape and atoms relaxed, at 0 K", "program": "dft", "known_error": "In our tests of r²SCAN on nine mostly stiff crystals without moments, the gap's dE/d ln V was on average 1.0 eV from the measured one and its dE/dP 7 meV per GPa, though a soft crystal's error per GPa can be many times that, and those tests say nothing of a magnet's slopes."}, "notes": ["The remaining notes are on the crystal's structure and ground state.", "r²SCAN can choose the wrong magnetic order, or give one to a crystal that really has none."], "caution": "Some of these results are doubtful; see the notes after them.", "structure": {"cell": {"a": 5.936, "c": 16.8}, "sites": [["Cr", "3a", 0, 0, 0], ["Cr", "6c", 0, 0, 0.3223], ["Rh", "3b", 0, 0, 0.5], ["S", "18f", 0.0111, 0.3531, 0.2537]], "relaxed_in": "r²SCAN", "starting_structure": "a calculated one from the Alexandria database"}, "values": {"gap_slope_with_pressure_meV_per_GPa": -28.4, "gap_slope_with_log_volume_eV": 2.34, "least_direct_gap_slope_with_log_volume_eV": null, "log_moment_slope_with_log_volume": 0.44, "hydrostatic_bulk_modulus_GPa": 82.4}, "ground_state": {"method": "r²SCAN", "program": "dft", "energy_above_hull_meV_per_atom": 30, "band_gap_eV": 0.5, "magnetic_order": "ferrimagnetic"}, "notes_on_the_results": {"notes": ["With 2% less and more volume (steps of 0.02 in ln V), and the shape and atoms relaxed, in the same magnetic order, the pressure changes by +1.71 and −1.58 GPa, which is a bulk modulus of 82.4 GPa. Each 1% of volume changes a by 0.34% and c by 0.32%.", "The r²SCAN gap changes by −48 meV when squeezed and by +46 meV when stretched, so dE/d ln V is 2.34 eV and dE/dP is −28.4 meV per GPa.", "The least direct gap changes by −68 meV when squeezed and by +51 meV when stretched. Those make no single slope. The squeezed side alone gives a dE/d ln V of 3.39 eV and the stretched side 2.53, and neither counts as a result.", "The integral of the spin density's size, which is 0.97 μB per atom, changes by −0.88% when squeezed and by +0.86% when stretched, so d ln m/d ln V is 0.44. The net moment doesn't change.", "The remaining notes are on the crystal's structure and ground state.", "Without a U, the gap in r²SCAN of a compound with moments on an open d shell can be several times too narrow."]}, "run_times": {"this_property": ["r²SCAN relaxation in a fixed cell, 5 runs (10 atoms, 245 k-points, spin-polarised): from 11 s (2 steps) to 19 s (4 steps) on 16 vCPUs (AMD EPYC), summing to 72 s.", "r²SCAN single point with band energies, 3 runs (10 atoms, 245 k-points, bands at 37 k-points, spin-polarised): 7 to 11 s each on 16 vCPUs (AMD EPYC), summing to 28 s.", "Together these used 27 vCPU-minutes."]}}